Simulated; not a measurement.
{"formula": "Ca5PdO6", "space_group": "C2/m", "property": "altermagnetism and spin splitting", "method": {"name": "r²SCAN", "program": "dft", "known_error": "Its classing of a given order agreed with a second analysis for all 137 antiferromagnets in our tests, so it is as sure as the calculated order and structure."}, "notes": ["The remaining notes are on the crystal's structure and ground state.", "r²SCAN can choose the wrong magnetic order, or give one to a crystal that really has none."], "caution": "The crystal's structure or ground state is in some doubt; see the notes after the results.", "values": {"is_altermagnet": false, "largest_spin_moment_within_a_sphere_μB": 1.24}, "structure": {"cell": {"a": 5.809, "b": 10.059, "c": 5.798, "beta": 109.43}, "sites": [["Ca", "2a", 0, 0, 0], ["Ca", "4g", 0, 0.3367, 0], ["Ca", "4h", 0, 0.1673, 0.5], ["Pd", "2d", 0, 0.5, 0.5], ["O", "4i", 0.2493, 0, 0.7504], ["O", "8j", 0.2489, 0.1671, 0.2481]], "relaxed_in": "r²SCAN", "starting_structure": "a calculated one from the Alexandria database"}, "ground_state": {"method": "r²SCAN", "program": "dft", "energy_above_hull_meV_per_atom": 86, "magnetic_order": "antiferromagnetic"}, "notes_on_the_results": {"notes": ["In the calculated order, spins are opposed in 1/4 of the Pd–Pd pairs at 5.81 Å and in all at 6.70 Å. The real crystal's pattern can be another.", "It isn't an altermagnet, since a translation takes one spin's atoms to the other's, which makes the two spins' bands the same at every k-point. None of the orders that were searched is one.", "The remaining notes are on the crystal's structure and ground state.", "Without a U, the gap in r²SCAN of a compound with moments on an open d shell can be several times too narrow."]}}